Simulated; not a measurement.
{"formula": "MnIn2SnO6", "space_group": "R3", "property": "band gap and magnetic moments under pressure", "method": {"name": "r²SCAN+U (U = 1.7 eV on Mn), from cells of slightly less and more volume with the shape and atoms relaxed, at 0 K", "program": "dft", "known_error": "In our tests of r²SCAN on nine mostly stiff crystals without moments, the gap's dE/d ln V was on average 1.0 eV from the measured one and its dE/dP 7 meV per GPa, though a soft crystal's error per GPa can be many times that, and those tests say nothing of a magnet's slopes."}, "notes": ["The slopes leave out spin–orbit coupling, which can change them.", "The remaining notes are on the crystal's structure and ground state.", "In our tests on oxides of divalent Mn or Ni, the gap in r²SCAN with a U was mostly too narrow, by up to 1.8 eV.", "r²SCAN+U can choose the wrong magnetic order, or give one to a crystal that really has none."], "caution": "Some of these results are doubtful; see the notes after them.", "structure": {"cell": {"a": 5.446, "c": 14.479}, "sites": [["Mn", "3a", 0, 0, 0], ["In", "3a", 0, 0, 0.2171], ["In", "3a", 0, 0, 0.7208], ["Sn", "3a", 0, 0, 0.5107], ["O", "9b", 0.0007, 0.7104, 0.6086], ["O", "9b", 0.0175, 0.3163, 0.1126]], "relaxed_in": "r²SCAN+U (U = 1.7 eV on Mn)", "starting_structure": "a calculated one from the Alexandria database"}, "values": {"gap_slope_with_pressure_meV_per_GPa": -4.0, "gap_slope_with_log_volume_eV": 0.66, "least_direct_gap_slope_with_log_volume_eV": 0.66, "log_moment_slope_with_log_volume": 0.04, "hydrostatic_bulk_modulus_GPa": 165}, "ground_state": {"method": "r²SCAN+U", "program": "dft", "energy_above_hull_meV_per_atom": 17, "band_gap_eV": 0.79, "band_gap_with_spin_orbit_eV": 0.79, "magnetic_order": "antiferromagnetic"}, "notes_on_the_results": {"notes": ["With 2% less and more volume (steps of 0.02 in ln V), and the shape and atoms relaxed, in the same magnetic order, the pressure changes by +3.43 and −3.15 GPa, which is a bulk modulus of 165 GPa. Each 1% of volume changes a by 0.25% and c by 0.49%.", "The r²SCAN+U gap changes by −15 meV when squeezed and by +12 meV when stretched, so dE/d ln V is 0.66 eV and dE/dP is −4.0 meV per GPa.", "The gap stays direct, so the least direct gap has nearly the same slope.", "The integral of the spin density's size, which is 0.50 μB per atom, changes by −0.08% when squeezed and by +0.07% when stretched, so d ln m/d ln V is 0.04.", "A slope of under 1 eV in the volume is within the method's error, so even its sign is unsure."]}, "run_times": {"this_property": ["r²SCAN+U relaxation in a fixed cell, 9 runs (20 atoms, 160 k-points, spin-polarised): from 43 s (2 steps) to 85 s (5 steps) on 16 vCPUs (AMD EPYC), summing to 9.7 min.", "r²SCAN+U single point with band energies, 3 runs (20 atoms, 160 k-points, bands at 82 k-points, spin-polarised): 42 to 51 s each on 16 vCPUs (AMD EPYC), summing to 2.4 min.", "Together these used 3.2 vCPU-hours."]}}